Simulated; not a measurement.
{"formula": "InTe2", "space_group": "C2/m", "property": "Bader charges", "method": {"name": "r²SCAN+rVV10, with Bader's analysis of the density", "program": "our DFT code", "known_error": "In our tests on over 100 crystals, our DFT code's and VASP's mean charges of an element differed by 0.01 e in the median, and by about 0.3 e at most, in perchlorates, where our DFT code's match a calculation with all the electrons."}, "notes": ["Sites are numbered by element in the order of the structure's list, and are given only where an element's atoms differ by 0.05 e or more.", "A Bader charge is not an oxidation state: in a salt it's usually smaller, and in an alloy it also counts how the atoms share the space.", "Our own script averages the atoms' charges, and gives any maximum of the density on a bond between two like atoms of a non-metal or metalloid to those atoms.", "Electrons between the atoms, as in an electride, count as an atom's unless the density has a maximum there.", "The values leave out spin–orbit coupling."], "caution": "The crystal's structure or ground state is in some doubt; see the notes after the results.", "values": {"mean_charges_e": {"In": 0.84, "Te": -0.42}, "charges_of_unlike_sites_e": {"Te1": -0.52, "Te2": -0.32}, "mean_basin_volumes_Å3": {"In": 20.9, "Te": 38.4}}, "structure": {"cell": {"a": 7.838, "b": 4.217, "c": 11.866, "beta": 94.67}, "sites": [["In", "4i", 0.0116, 0, 0.2472], ["Te", "4i", 0.3199, 0, 0.874], ["Te", "4i", 0.3913, 0, 0.4034]], "relaxed_in": "r²SCAN+rVV10", "starting_structure": "a calculated one from the Alexandria database"}, "ground_state": {"method": "r²SCAN+rVV10", "program": "our DFT code", "energy_above_hull_meV_per_atom": 81, "magnetic_order": "none"}, "notes_on_the_results": {"notes": ["The remaining notes are on the crystal's structure and ground state.", "The ground state's bands, in r²SCAN+rVV10, touch or overlap only slightly, and that functional can close a real gap."]}, "run_times": {"this_property": ["Our DFT code, r²SCAN+rVV10 single point with Bader charges (6 atoms, 540 k-points): 18 s on 16 vCPUs (AMD EPYC)."]}}